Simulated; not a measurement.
{"formula": "SrAl4O7", "space_group": "C2/c", "property": "point defect", "of": {"defect": "Si on Al's site", "site": ["Al", "8f", 0.1685, 0.0867, 0.7942]}, "method": {"name": "HSE06 supercell at one k-point, with the atoms held where r²SCAN left them after a search in PBEsol, and corrected for its size", "program": "VASP 6.6.1, with our DFT code for the band gap and the permittivities, and pydefect 0.10.1 for the correction", "known_error": "Twenty donors' levels were 0.13 eV from measured ones on average, but the eight deeper than 0.1 eV were 0.3 off and the worst 1.2."}, "notes": ["Charges from +1 to −1 were calculated, in a supercell of 96 atoms whose images lie 10.6 Å apart. There, at one mean-value k-point, away from Γ, VASP relaxed twelve defect structures with PBEsol, and then, with r²SCAN, the best at each charge that the defect held. A relaxation stops, often at its first step in the second functional, once it is predicted to gain under 4 meV more in the first or 8 meV in the second, and that gain is counted. One that runs out of steps may have up to 50 meV left. The size correction (after Kumagai and Oba) uses a static permittivity of 5.8 to 9.1 by axis. Of two sites it is on the one that is lowest at a charge of +1, by 0.27 eV in PBEsol. Its other charges were started only there, and on another site its levels may differ.", "Only the nearest neighbours are listed, so longer bonds may be left out.", "The remaining notes are on the crystal's structure and ground state.", "The gap in r²SCAN is typically 20 to 30% too narrow, by our tests."], "caution": "Some of these results are doubtful; see the notes after them.", "structure": {"cell": {"a": 13.059, "b": 9.03, "c": 5.549, "beta": 106.18}, "sites": [["Sr", "4e", 0, 0.1894, 0.25], ["Al", "8f", 0.1215, 0.4402, 0.7654], ["Al", "8f", 0.1685, 0.0867, 0.7942], ["O", "4e", 0, 0.475, 0.25], ["O", "8f", 0.119, 0.0377, 0.045], ["O", "8f", 0.1249, 0.259, 0.6704], ["O", "8f", 0.1903, 0.445, 0.0971]], "relaxed_in": "r²SCAN", "starting_structure": "a measured one from the Crystallography Open Database"}, "values": {"host_band_gap_eV": 5.55, "stable_charges": null, "transition_levels": [{"charges": "+1/-1", "above_valence_band_eV": null, "below_conduction_band_eV": null}]}, "ground_state": {"method": "r²SCAN", "program": "our DFT code", "energy_above_hull_meV_per_atom": 13, "magnetic_order": "none"}, "notes_on_the_results": {"notes": ["VASP then ran HSE06 on three of the defect's structures and on the perfect cell, with the atoms held. Those are the states that were stable in r²SCAN or might become so, and the hybrid hasn't tested any other charge. The valence-band top is the perfect cell's highest level, moved by r²SCAN's step from its k-point to the true top, and the gap of 5.5 eV is HSE06's by our DFT code.", "As the Fermi level rises through the gap, the defect's charge seems to go from +1 to −1. (+1/−1) isn't settled: at a charge of 0, the study in r²SCAN, with self-interaction taken out, traps its electron, and the hybrid binds it less than that study does, and by under 0.6 eV if at all, on a structure from that study. Whatever that state's energy, the charges +1 and −1 cross 5.42 eV above the valence-band top and 0.12 eV below the conduction-band bottom, so the donor level is at least that deep. The charge of −1 may not be stable at all, since the state at a charge of 0 may lie lower.", "Counting from the valence-band top, the study from r²SCAN's energies, in the same gap, has (+1/0) at 4.84 eV. That study's energy at a charge of 0 isn't plain r²SCAN's, whose self-interaction tends to spread a carrier. The trapped electron's energy is taken from its orbital, as calculated in the same structure without that carrier. Not all of that study's levels are settled.", "At a charge of +1, it has 4 O at 1.62 to 1.68 Å, where Al had 4 O at 1.73 to 1.80 Å. At a charge of −1, it has 4 O at 1.76 to 2.00 Å, where Al had 4 O at 1.73 to 1.80 Å, and lies 0.5 Å off the site, and one O atom has moved 0.8 Å off its site.", "With self-interaction taken out, the study in r²SCAN traps an electron 0.70 eV from the conduction-band bottom, at a charge of 0. Methods can differ by half an eV or more on such a carrier, even on one structure.", "These further numbers aren't settled. A state at a charge of 0 isn't counted, since a carrier is bound less than in r²SCAN with its self-interaction taken out. If it is counted, then by HSE06's own states, at +1, 0 and −1, (+1/0) lies 0.25 eV inside the conduction band.", "No starting structure put a second electron into the first one's distortion, so a state with two may lie lower than any here, which would deepen its level or add one.", "HSE06 often makes so wide a gap too narrow, by a few tenths of an eV or, in the widest, by over 2 eV, so levels may lie further from one edge or both than is given, and one just inside the true gap may be missed."]}, "run_times": {"this_property": ["Our DFT code, r²SCAN single point (24 atoms, 32 k-points): 7 s on 4 vCPUs (AMD EPYC 9R45).", "Our DFT code, HSE06 single point (24 atoms, 24 k-points): 47 s on 16 vCPUs (AMD EPYC).", "Our DFT code, r²SCAN single point with band energies (24 atoms, 60 k-points, bands at 4 k-points): 12 s on 4 vCPUs (AMD EPYC).", "Our DFT code, r²SCAN DFPT Γ-point phonons, permittivity and Born charges with their ground state (24 atoms, 32 k-points, further k-points of its own for the field's response): 2.1 min on 4 vCPUs (Intel Xeon 6975P-C).", "pydefect, finite-size charge corrections, 16 runs: 2 to 3 s each on 4 vCPUs, summing to 40 s.", "Its runs, timed or not, include those on the perfect crystal, and the semilocal search for the defect's structures."]}}